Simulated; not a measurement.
{"formula": "Zr4InGe", "space_group": "P4/mcc", "property": "relaxed structure and formation energy", "method": {"name": "r²SCAN", "program": "dft", "known_error": "On alloys and other crystals with few anions or none in our tests, it missed measured formation enthalpies by 0.05 eV per atom and volumes by 1.5% on average. Its competing phases and elements may have used any of our builds. Put on one zero, their energies agreed within 0.13 meV per atom in nine of ten, but about one magnetic run in fifty ended in another state."}, "notes": ["A learned potential took the relaxation's first steps, and DFT finished it. No distortion of lower symmetry was looked for, except any that an order of spins or orbitals brings, so the crystal may be unstable against one.", "The hull is built from a list of measured and predicted phases of these elements, in the same method. Most of those were relaxed by a learned potential and then loosely by DFT, which in a few left the potential's cell as it was.", "In our tests the cohesive energies of 22 transition metals missed by 0.4 eV per atom on average, and a compound carries its elements' errors in proportion.", "The states at the Fermi level are averaged over about 0.1 eV.", "Our list of phases has no other structure of this formula, so none was compared."], "structure": {"cell": {"a": 6.805, "c": 5.565}, "sites": [["Zr", "8m", 0.1618, 0.358, 0], ["In", "2a", 0, 0, 0.25], ["Ge", "2c", 0.5, 0.5, 0.25]], "relaxed_in": "r²SCAN", "before_relaxation": {"source": "a guess, made by putting other elements into a known structure and scaling its cell", "space_group": "P4/mcc", "cell": {"a": 6.824, "c": 5.552}, "sites": [["Zr", "8m", 0.1552, 0.3455, 0], ["In", "2a", 0, 0, 0.25], ["Ge", "2c", 0.5, 0.5, 0.25]]}}, "values": {"formation_energy_eV_per_atom": -0.517, "energy_above_hull_meV_per_atom": 61, "cohesive_energy_eV_per_atom": 5.36, "band_gap_eV": 0.0, "states_at_fermi_level_per_eV_per_atom": 0.77, "unenhanced_sommerfeld_coefficient_mJ_per_K2_per_mol_of_atoms": 1.82, "density_g_per_cm3": 7.12, "volume_Å3_per_atom": 21.48, "magnetic_order": "none", "dimensions_of_bonding": 3, "is_polar": false, "nearest_neighbours_Å": {"Ge–Ge": 2.78, "In–In": 2.78, "Zr–Ge": 2.86}, "neighbours": {"Zr": "2 Ge at 2.86 Å, 11 Zr (1 at 2.93 and 10 at 3.36 to 3.78 Å) and 2 In at 3.01 Å", "In": "2 In at 2.78 Å and 8 Zr at 3.01 Å", "Ge": "2 Ge at 2.78 Å and 8 Zr at 2.86 Å"}, "lowest_mixture_of_other_formulas": [{"formula": "Zr2Ge", "space_group": "I4/mcm", "share_of_atoms": 0.5, "formation_energy_eV_per_atom": -0.806, "structure_is_by_analogy": true}, {"formula": "Zr5In3", "space_group": "I4/mcm", "share_of_atoms": 0.333, "formation_energy_eV_per_atom": -0.375, "structure_is_by_analogy": true}, {"formula": "Zr3In", "space_group": "Pm-3m", "share_of_atoms": 0.167, "formation_energy_eV_per_atom": -0.298, "structure_is_from": "the Materials Project"}], "energy_above_that_mixture_meV_per_atom": 61}, "notes_on_the_results": {"notes": ["The formation energy is relative to ω-Zr (lower in r²SCAN than its usual form), tetragonal In and diamond Ge.", "No lower state came from starting with parallel or opposed spins."]}, "run_times": {"relaxation_and_ground_state": ["The learned potential PET-MAD, first guess at the structure, which DFT may not use (12 atoms): 12 s on 4 vCPUs (AMD EPYC).", "r²SCAN single point, 7 runs (12 atoms): from 8 s (128 k-points, light settings) to 22 s (175 k-points, spin-polarised, light settings) on 4 vCPUs (AMD EPYC), summing to 1.8 min.", "r²SCAN single point, 6 runs (spin-polarised, light settings): from 9 s to 13 s (both of those: 12 atoms, 175 k-points) on 16 vCPUs (AMD EPYC), summing to 68 s.", "r²SCAN relaxation, 2 runs (12 atoms): 8 s (144 k-points, 5 steps) and 13 s (350 k-points, 4 steps) on 16 vCPUs (AMD EPYC).", "r²SCAN single point with band energies (12 atoms, 160 k-points, bands at 108 k-points): 11 s on 16 vCPUs (AMD EPYC).", "Together these used 35 vCPU-minutes."]}}